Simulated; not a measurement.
{"material": "amorphous Ge₁O₁.₇₁N₀.₁₉ on Si", "family": "amorphous insulators on silicon, germanium and other cubic channels", "design": {"channel": "Si", "host": "Ge", "guest": null, "share": 0.1, "nitrogen": 0.1}, "what": "one periodic stack of amorphous Ge₁O₁.₇₁N₀.₁₉ and Si(001), with two interfaces", "formula": "Ge44N10O89Si88", "method": "A stack is periodic, with two abrupt interfaces on Si(001), and has no native oxide, interlayer, hydrogen or fixed charge. The insulator has just enough extra anions to take the electrons of the faces' cut bonds. The insulator was melted and quenched between the faces by the learned potential PET-MAD, with every mass set to 25 u, under restraints that keep the channel whole, its back bonds free of anions, the anions apart and the film unpolarised. Then r²SCAN relaxed it for up to about eight steps at one k-point, with the channel's inner planes held, and lined up the two sides by the potentials at their atoms. The insulator's edges are medians over 6 cells of the glass alone, which PET-MAD quenched and r²SCAN relaxed. They are from PBE0 with 1/ε∞ of exact exchange, in one snapshot of PET-MAD's zero-point and 300 K vibrations. The channel's edges are HSE06's at r²SCAN's lattice, with the valence edge raised as spin–orbit coupling raises r²SCAN's. The code is our DFT code, but for the channel's lattice and spin–orbit shift and the glass's ε∞, which are VASP's.", "check_against_measurements": {"summary": "This method failed its check, against internal photoemission from one group on 12 channels and photoemission from seven groups on silicon. Between channels, a change in the insulator's conduction edge over the channel's valence edge was 0.68 eV off (root mean square), where 0.5 was allowed and predicting no change gives 0.70. A change of insulator was 0.69 eV off for electrons, against 0.64, and 0.87 for holes, against 0.92. Without silica, both were about twice as far off as predicting no change. Against internal photoemission, the conduction edges of insulators other than silica lay 0.5 eV too low on silicon, on average, and 0.5 eV too high on germanium. Barriers for holes were 0.7 eV too high on average, and Al₂O₃'s and HfO₂'s on silicon 0.9 to 2.3 eV too high. Nine of the alloy channels weren't compared, SiGe among them. The channel's gap, which the barrier for electrons subtracts, is unchecked, as are the density, the permittivity and the bonds.", "properties": {}}, "caveats": ["The potential feels no long-range field, and it sets where the ions near the interface end up, and so the interface's dipole. Melting eight pairs again in r²SCAN moved their mean barriers by up to 0.7 eV, and the standard errors leave that out.", "A stack has a gap if r²SCAN gives it over 0.3 eV at its one k-point. The others are averaged in, and the mean is unsound if they are the majority.", "By our own rule, a cell is partly crystallised if its cations' strongest Bragg peak is over half a perfect crystal's. Glassy ones have 0.15 to 0.4 of it, and some lie between.", "The hybrid's gaps of these glasses can miss those of real films by about 2 eV either way. Silica's is 9.9 eV against a measured 8.9 (Afanas'ev and Stesmans, 2000)."], "this_stack": {"electron_barrier_ev": null, "hole_barrier_ev": null, "r2scan_gap_at_one_k_point_ev": 0.101}, "mean_of_all_stacks": {"electron_barrier_ev": null, "hole_barrier_ev": null, "percent_with_a_gap": 40.0}, "partly_crystallised": false, "strongest_bragg_peak_of_the_cations": 0.225, "mean_atom_of_the_channel_faces": {"bonds_to_insulator_anions": 2.188, "bonds_to_insulator_cations": 0.0, "bonds_along_the_face": 0.0, "share_with_under_four_bonds": 0.0}, "largest_force_left_ev_angstrom": 0.107, "quench_ps": 15.0, "structure_from_learned_potential": {"lattice_angstrom": [[10.88, 0.0, 0.0], [0.0, 10.88, 0.0], [0.0, 0.0, 33.037]], "sites_fractional": [["Si", 0.9793, 0.9613, 0.4161], ["Si", 0.2876, 0.2907, 0.4126], ["Si", 0.0281, 0.5157, 0.4252], ["Si", 0.2214, 0.7254, 0.4129], ["Si", 0.5353, 0.0119, 0.4096], ["Si", 0.7416, 0.2143, 0.4145], ["Si", 0.5154, 0.4261, 0.4256], ["Si", 0.7718, 0.7568, 0.4084], ["Si", 0.1185, 0.3773, 0.3751], ["Si", 0.3829, 0.1285, 0.3742], ["Si", 0.1293, 0.8749, 0.3715], ["Si", 0.3525, 0.6318, 0.3666], ["Si", 0.6414, 0.3627, 0.3725], ["Si", 0.8851, 0.1146, 0.3739], ["Si", 0.631, 0.8689, 0.368], ["Si", 0.8857, 0.6168, 0.3698], ["Si", 0.0003, 0.2486, 0.3321], ["Si", 0.2535, 0.0052, 0.3317], ["Si", 0.0015, 0.7509, 0.3294], ["Si", 0.2411, 0.4935, 0.3289], ["Si", 0.5034, 0.251, 0.3304], ["Si", 0.7545, 0.0006, 0.3292], ["Si", 0.4973, 0.7476, 0.3297], ["Si", 0.7526, 0.5001, 0.3305], ["Si", 0.125, 0.125, 0.2881], ["Si", 0.375, 0.375, 0.2881], ["Si", 0.125, 0.625, 0.2881], ["Si", 0.375, 0.875, 0.2881], ["Si", 0.625, 0.125, 0.2881], ["Si", 0.875, 0.375, 0.2881], ["Si", 0.625, 0.625, 0.2881], ["Si", 0.875, 0.875, 0.2881], ["Si", 0.0, 0.0, 0.247], ["Si", 0.25, 0.25, 0.247], ["Si", 0.0, 0.5, 0.247], ["Si", 0.25, 0.75, 0.247], ["Si", 0.5, 0.0, 0.247], ["Si", 0.75, 0.25, 0.247], ["Si", 0.5, 0.5, 0.247], ["Si", 0.75, 0.75, 0.247], ["Si", 0.125, 0.375, 0.2058], ["Si", 0.375, 0.125, 0.2058], ["Si", 0.125, 0.875, 0.2058], ["Si", 0.375, 0.625, 0.2058], ["Si", 0.625, 0.375, 0.2058], ["Si", 0.875, 0.125, 0.2058], ["Si", 0.625, 0.875, 0.2058], ["Si", 0.875, 0.625, 0.2058], ["Si", 0.0, 0.25, 0.1647], ["Si", 0.25, 0.0, 0.1647], ["Si", 0.0, 0.75, 0.1647], ["Si", 0.25, 0.5, 0.1647], ["Si", 0.5, 0.25, 0.1647], ["Si", 0.75, 0.0, 0.1647], ["Si", 0.5, 0.75, 0.1647], ["Si", 0.75, 0.5, 0.1647], ["Si", 0.125, 0.125, 0.1235], ["Si", 0.375, 0.375, 0.1235], ["Si", 0.125, 0.625, 0.1235], ["Si", 0.375, 0.875, 0.1235], ["Si", 0.625, 0.125, 0.1235], ["Si", 0.875, 0.375, 0.1235], ["Si", 0.625, 0.625, 0.1235], ["Si", 0.875, 0.875, 0.1235], ["Si", 0.0008, 0.9943, 0.0837], ["Si", 0.2554, 0.2494, 0.0828], ["Si", 0.0011, 0.5024, 0.0814], ["Si", 0.2587, 0.7455, 0.0817], ["Si", 0.4937, 0.0036, 0.081], ["Si", 0.7492, 0.2545, 0.0819], ["Si", 0.5089, 0.4942, 0.0824], ["Si", 0.7474, 0.7544, 0.0824], ["Si", 0.1421, 0.3845, 0.0428], ["Si", 0.3792, 0.1357, 0.0373], ["Si", 0.1319, 0.874, 0.0435], ["Si", 0.3936, 0.6226, 0.0416], ["Si", 0.6373, 0.3851, 0.0368], ["Si", 0.8693, 0.1169, 0.0451], ["Si", 0.6219, 0.8794, 0.0412], ["Si", 0.8748, 0.633, 0.0421], ["Si", 0.0089, 0.2447, 0.0132], ["Si", 0.2109, 0.0371, 0.0036], ["Si", 0.0049, 0.7543, 0.0014], ["Si", 0.3035, 0.472, 0.9999], ["Si", 0.5182, 0.2569, 0.9935], ["Si", 0.7196, 0.0287, 1.0], ["Si", 0.5243, 0.7378, 0.9968], ["Si", 0.7352, 0.5477, 0.994], ["O", 0.4202, 0.7907, 0.9665], ["Ge", 0.8832, 0.614, 0.7038], ["Ge", 0.8348, 0.5382, 0.6098], ["N", 0.288, 0.284, 0.4662], ["O", 0.44, 0.1352, 0.5197], ["Ge", 0.8759, 0.9134, 0.9304], ["Ge", 0.2827, 0.1071, 0.7446], ["Ge", 0.6836, 0.7012, 0.9151], ["O", 0.6495, 0.0777, 0.8831], ["O", 0.1666, 0.0583, 0.6306], ["O", 0.64, 0.6186, 0.7484], ["O", 0.7513, 0.0207, 0.6662], ["O", 0.2005, 0.6284, 0.8166], ["O", 0.4248, 0.3786, 0.5411], ["N", 0.2947, 0.2225, 0.9381], ["Ge", 0.5016, 0.054, 0.8622], ["O", 0.9822, 0.9144, 0.678], ["Ge", 0.4201, 0.9231, 0.8074], ["Ge", 0.5888, 0.2876, 0.7117], ["O", 0.6424, 0.8616, 0.7185], ["O", 0.2938, 0.3307, 0.6207], ["N", 0.0014, 0.0912, 0.816], ["Ge", 0.3404, 0.0371, 0.5462], ["O", 0.3951, 0.6829, 0.8745], ["Ge", 0.3512, 0.9012, 0.4721], ["Ge", 0.9138, 0.7638, 0.8518], ["O", 0.5477, 0.2696, 0.9397], ["O", 0.2527, 0.0262, 0.4621], ["O", 0.8338, 0.8826, 0.8252], ["Ge", 0.0845, 0.2315, 0.797], ["O", 0.9789, 0.8621, 0.7612], ["O", 0.0516, 0.2124, 0.4824], ["Ge", 0.2713, 0.0733, 0.918], ["O", 0.8003, 0.502, 0.9528], ["O", 0.1478, 0.0298, 0.7327], ["Ge", 0.6074, 0.4909, 0.7803], ["O", 0.8123, 0.2402, 0.9291], ["O", 0.8859, 0.434, 0.8824], ["O", 0.2546, 0.8179, 0.6028], ["O", 0.3488, 0.9114, 0.6752], ["O", 0.9895, 0.5086, 0.5951], ["Ge", 0.906, 0.0337, 0.6533], ["Ge", 0.3474, 0.6874, 0.6092], ["Ge", 0.074, 0.0963, 0.588], ["O", 0.9146, 0.3266, 0.9883], ["O", 0.4187, 0.9909, 0.9066], ["O", 0.3236, 0.1767, 0.6983], ["O", 0.3698, 0.8926, 0.5245], ["O", 0.0669, 0.6542, 0.9726], ["O", 0.439, 0.2028, 0.8626], ["O", 0.7466, 0.4654, 0.8056], ["Ge", 0.0746, 0.8947, 0.7206], ["O", 0.5509, 0.6856, 0.5184], ["O", 0.5336, 0.3262, 0.4628], ["O", 0.4042, 0.4443, 0.8912], ["O", 0.552, 0.3577, 0.7575], ["O", 0.0572, 0.4154, 0.9363], ["O", 0.0104, 0.9767, 0.4648], ["O", 0.4098, 0.7314, 0.736], ["Ge", 0.4231, 0.281, 0.4981], ["O", 0.795, 0.3837, 0.6246], ["Ge", 0.3157, 0.7633, 0.6957], ["O", 0.5794, 0.1277, 0.7168], ["N", 0.9665, 0.0266, 0.9085], ["Ge", 0.6933, 0.0139, 0.7159], ["O", 0.6959, 0.4833, 0.4969], ["O", 0.1248, 0.6207, 0.8868], ["O", 0.1007, 0.4673, 0.4664], ["O", 0.6387, 0.1092, 0.4261], ["Ge", 0.4131, 0.8155, 0.9132], ["O", 0.4866, 0.3536, 0.6762], ["O", 0.6529, 0.3279, 0.8661], ["N", 0.8375, 0.7659, 0.9031], ["O", 0.9602, 0.4388, 0.6892], ["O", 0.7952, 0.0497, 0.7559], ["O", 0.335, 0.6458, 0.6602], ["Ge", 0.4024, 0.2925, 0.9058], ["Ge", 0.8978, 0.381, 0.9351], ["O", 0.5755, 0.8171, 0.9042], ["O", 0.3779, 0.4133, 0.4064], ["O", 0.792, 0.2661, 0.4579], ["Ge", 0.013, 0.3787, 0.5652], ["O", 0.3006, 0.5687, 0.5789], ["O", 0.2882, 0.7653, 0.4551], ["Ge", 0.3001, 0.4094, 0.5737], ["O", 0.3967, 0.007, 0.7621], ["O", 0.6166, 0.1355, 0.9959], ["O", 0.7424, 0.3295, 0.705], ["O", 0.2865, 0.8518, 0.8219], ["N", 0.7549, 0.6106, 0.5704], ["Ge", 0.8576, 0.3212, 0.6685], ["O", 0.4852, 0.5275, 0.8122], ["O", 0.1023, 0.1383, 0.9969], ["O", 0.5172, 0.566, 0.4431], ["O", 0.0976, 0.6503, 0.4243], ["O", 0.9369, 0.6219, 0.8272], ["O", 0.8873, 0.4981, 0.4439], ["O", 0.0613, 0.527, 0.7578], ["Ge", 0.1186, 0.0676, 0.489], ["O", 0.9394, 0.0137, 0.6015], ["O", 0.2423, 0.2046, 0.7851], ["O", 0.4892, 0.9322, 0.4488], ["Ge", 0.8272, 0.4038, 0.4822], ["Ge", 0.0808, 0.4037, 0.7251], ["O", 0.1994, 0.0665, 0.8705], ["Ge", 0.6091, 0.662, 0.5667], ["O", 0.4156, 0.3772, 0.9921], ["Ge", 0.4874, 0.5543, 0.8641], ["O", 0.013, 0.2442, 0.5941], ["O", 0.9027, 0.37, 0.527], ["Ge", 0.9023, 0.9793, 0.7884], ["N", 0.647, 0.578, 0.8799], ["Ge", 0.1518, 0.3382, 0.4903], ["Ge", 0.2206, 0.7369, 0.8577], ["O", 0.2703, 0.5321, 0.9566], ["Ge", 0.6757, 0.2216, 0.9046], ["O", 0.3935, 0.0351, 0.5962], ["Ge", 0.0716, 0.5343, 0.812], ["O", 0.547, 0.8236, 0.7981], ["O", 0.8676, 0.8654, 0.4198], ["O", 0.7196, 0.7204, 0.4535], ["O", 0.2529, 0.8218, 0.9037], ["O", 0.0276, 0.2697, 0.7481], ["Ge", 0.5621, 0.7605, 0.7498], ["O", 0.1633, 0.7636, 0.7121], ["O", 0.2335, 0.979, 0.9596], ["Ge", 0.6281, 0.6155, 0.4777], ["N", 0.168, 0.0592, 0.5429], ["O", 0.9412, 0.185, 0.6705], ["O", 0.8307, 0.6279, 0.6542], ["Ge", 0.0502, 0.0099, 0.8639], ["O", 0.7439, 0.9774, 0.9548], ["O", 0.5057, 0.7178, 0.602], ["Ge", 0.7474, 0.4581, 0.8588], ["N", 0.6432, 0.662, 0.9716], ["O", 0.223, 0.4112, 0.7004], ["O", 0.08, 0.3729, 0.8252], ["N", 0.1659, 0.3739, 0.5436], ["Ge", 0.2909, 0.9568, 0.6282], ["Ge", 0.1268, 0.5585, 0.9341], ["O", 0.0625, 0.8377, 0.8532], ["O", 0.9313, 0.8613, 0.9789], ["Ge", 0.3284, 0.3192, 0.6731]]}, "structure_after_r2scan": {"lattice_angstrom": [[10.88, 0.0, 0.0], [0.0, 10.88, 0.0], [0.0, 0.0, 33.037]], "sites_fractional": [["Si", 0.9782, 0.9625, 0.414], ["Si", 0.2894, 0.2946, 0.4111], ["Si", 0.0206, 0.5163, 0.4213], ["Si", 0.2199, 0.7261, 0.4111], ["Si", 0.5317, 0.0124, 0.4085], ["Si", 0.7401, 0.2131, 0.4139], ["Si", 0.518, 0.4263, 0.4247], ["Si", 0.7708, 0.757, 0.4071], ["Si", 0.1177, 0.3753, 0.3751], ["Si", 0.3815, 0.1297, 0.3739], ["Si", 0.1289, 0.8764, 0.3699], ["Si", 0.353, 0.6307, 0.3661], ["Si", 0.6441, 0.3636, 0.3716], ["Si", 0.8839, 0.1154, 0.3728], ["Si", 0.6282, 0.8683, 0.368], ["Si", 0.8862, 0.616, 0.3697], ["Si", 0.0003, 0.2488, 0.3314], ["Si", 0.2546, 0.006, 0.331], ["Si", 0.0002, 0.7506, 0.3288], ["Si", 0.2404, 0.492, 0.329], ["Si", 0.5037, 0.2516, 0.3303], ["Si", 0.7527, 0.9994, 0.329], ["Si", 0.4972, 0.7466, 0.3295], ["Si", 0.7535, 0.5014, 0.3298], ["Si", 0.125, 0.125, 0.2881], ["Si", 0.375, 0.375, 0.2881], ["Si", 0.125, 0.625, 0.2881], ["Si", 0.375, 0.875, 0.2881], ["Si", 0.625, 0.125, 0.2881], ["Si", 0.875, 0.375, 0.2881], ["Si", 0.625, 0.625, 0.2881], ["Si", 0.875, 0.875, 0.2881], ["Si", 0.0, 0.0, 0.247], ["Si", 0.25, 0.25, 0.247], ["Si", 0.0, 0.5, 0.247], ["Si", 0.25, 0.75, 0.247], ["Si", 0.5, 0.0, 0.247], ["Si", 0.75, 0.25, 0.247], ["Si", 0.5, 0.5, 0.247], ["Si", 0.75, 0.75, 0.247], ["Si", 0.125, 0.375, 0.2058], ["Si", 0.375, 0.125, 0.2058], ["Si", 0.125, 0.875, 0.2058], ["Si", 0.375, 0.625, 0.2058], ["Si", 0.625, 0.375, 0.2058], ["Si", 0.875, 0.125, 0.2058], ["Si", 0.625, 0.875, 0.2058], ["Si", 0.875, 0.625, 0.2058], ["Si", 0.0, 0.25, 0.1647], ["Si", 0.25, 0.0, 0.1647], ["Si", 0.0, 0.75, 0.1647], ["Si", 0.25, 0.5, 0.1647], ["Si", 0.5, 0.25, 0.1647], ["Si", 0.75, 0.0, 0.1647], ["Si", 0.5, 0.75, 0.1647], ["Si", 0.75, 0.5, 0.1647], ["Si", 0.125, 0.125, 0.1235], ["Si", 0.375, 0.375, 0.1235], ["Si", 0.125, 0.625, 0.1235], ["Si", 0.375, 0.875, 0.1235], ["Si", 0.625, 0.125, 0.1235], ["Si", 0.875, 0.375, 0.1235], ["Si", 0.625, 0.625, 0.1235], ["Si", 0.875, 0.875, 0.1235], ["Si", 0.999, 0.9948, 0.0831], ["Si", 0.2529, 0.2517, 0.0823], ["Si", 0.9981, 0.5041, 0.0811], ["Si", 0.2563, 0.7465, 0.0816], ["Si", 0.4925, 0.0044, 0.0808], ["Si", 0.7475, 0.2548, 0.0813], ["Si", 0.5064, 0.4952, 0.0821], ["Si", 0.745, 0.7553, 0.0819], ["Si", 0.136, 0.3844, 0.0424], ["Si", 0.3741, 0.1335, 0.0374], ["Si", 0.1276, 0.8717, 0.0428], ["Si", 0.3869, 0.6204, 0.0414], ["Si", 0.6325, 0.3843, 0.0365], ["Si", 0.8645, 0.1151, 0.0445], ["Si", 0.6171, 0.8785, 0.0404], ["Si", 0.8687, 0.6314, 0.0412], ["Si", 0.0045, 0.2429, 0.0121], ["Si", 0.2057, 0.0353, 0.0034], ["Si", 0.9981, 0.7529, 0.0009], ["Si", 0.296, 0.47, 0.999], ["Si", 0.5106, 0.2554, 0.9932], ["Si", 0.7134, 0.028, 0.9989], ["Si", 0.5159, 0.7358, 0.997], ["Si", 0.7284, 0.5446, 0.9932], ["O", 0.4106, 0.7878, 0.9665], ["Ge", 0.8655, 0.6059, 0.7071], ["Ge", 0.8331, 0.5413, 0.6109], ["N", 0.2858, 0.292, 0.4645], ["O", 0.4314, 0.1349, 0.5181], ["Ge", 0.8676, 0.9103, 0.93], ["Ge", 0.2703, 0.1043, 0.7441], ["Ge", 0.6717, 0.6986, 0.9153], ["O", 0.6381, 0.0757, 0.8813], ["O", 0.1573, 0.0567, 0.6293], ["O", 0.6217, 0.6157, 0.7479], ["O", 0.7382, 0.0145, 0.6648], ["O", 0.1897, 0.6234, 0.8158], ["O", 0.4213, 0.3769, 0.5406], ["N", 0.2763, 0.2216, 0.9358], ["Ge", 0.4873, 0.0534, 0.8632], ["O", 0.9723, 0.9138, 0.6749], ["Ge", 0.4079, 0.9241, 0.8086], ["Ge", 0.5761, 0.2861, 0.7116], ["O", 0.6262, 0.8576, 0.7169], ["O", 0.2869, 0.3293, 0.6198], ["N", 0.9922, 0.083, 0.814], ["Ge", 0.3311, 0.039, 0.5454], ["O", 0.3815, 0.6809, 0.874], ["Ge", 0.3448, 0.9051, 0.4709], ["Ge", 0.9026, 0.7594, 0.8518], ["O", 0.5346, 0.2658, 0.9385], ["O", 0.2473, 0.0306, 0.4606], ["O", 0.8219, 0.8728, 0.8224], ["Ge", 0.069, 0.2266, 0.7962], ["O", 0.9666, 0.8578, 0.7579], ["O", 0.0507, 0.2187, 0.4788], ["Ge", 0.2562, 0.0708, 0.9175], ["O", 0.7907, 0.4986, 0.9514], ["O", 0.1376, 0.028, 0.7288], ["Ge", 0.5919, 0.4889, 0.781], ["O", 0.802, 0.2377, 0.9273], ["O", 0.8741, 0.4313, 0.8808], ["O", 0.2476, 0.8177, 0.6016], ["O", 0.3422, 0.9114, 0.674], ["O", 0.986, 0.512, 0.5941], ["Ge", 0.8922, 0.0324, 0.6517], ["Ge", 0.3424, 0.6891, 0.6084], ["Ge", 0.0653, 0.0979, 0.5871], ["O", 0.911, 0.3223, 0.9859], ["O", 0.4072, 0.9899, 0.9071], ["O", 0.314, 0.1741, 0.6978], ["O", 0.3598, 0.895, 0.5232], ["O", 0.054, 0.6515, 0.9709], ["O", 0.4253, 0.202, 0.8614], ["O", 0.7321, 0.4631, 0.8051], ["Ge", 0.0628, 0.8932, 0.718], ["O", 0.5549, 0.6877, 0.5177], ["O", 0.5315, 0.3248, 0.4617], ["O", 0.3888, 0.4414, 0.8902], ["O", 0.5374, 0.3566, 0.7569], ["O", 0.0488, 0.4131, 0.9326], ["O", 0.005, 0.9825, 0.4626], ["O", 0.3957, 0.7327, 0.7362], ["Ge", 0.4193, 0.2822, 0.4971], ["O", 0.7908, 0.3865, 0.6238], ["Ge", 0.307, 0.7641, 0.6949], ["O", 0.5706, 0.126, 0.7154], ["N", 0.9539, 0.024, 0.9065], ["Ge", 0.6814, 0.0087, 0.715], ["O", 0.6957, 0.4813, 0.4963], ["O", 0.1135, 0.6201, 0.8861], ["O", 0.0933, 0.4741, 0.4647], ["O", 0.6361, 0.109, 0.4243], ["Ge", 0.4008, 0.8145, 0.9138], ["O", 0.4751, 0.3506, 0.6755], ["O", 0.6392, 0.325, 0.8652], ["N", 0.825, 0.7645, 0.902], ["O", 0.9493, 0.4353, 0.6894], ["O", 0.7861, 0.0437, 0.7539], ["O", 0.3341, 0.6475, 0.6593], ["Ge", 0.3888, 0.2897, 0.9055], ["Ge", 0.8893, 0.3781, 0.9338], ["O", 0.5625, 0.8135, 0.9032], ["O", 0.382, 0.4151, 0.4039], ["O", 0.7888, 0.2607, 0.4579], ["Ge", 0.0101, 0.3816, 0.5645], ["O", 0.3038, 0.568, 0.5777], ["O", 0.2845, 0.7683, 0.4533], ["Ge", 0.2963, 0.4085, 0.573], ["O", 0.3837, 0.0052, 0.7621], ["O", 0.6135, 0.1371, 0.9939], ["O", 0.7271, 0.3345, 0.7031], ["O", 0.2759, 0.8449, 0.8198], ["N", 0.7512, 0.6084, 0.5705], ["Ge", 0.8461, 0.3211, 0.6683], ["O", 0.4693, 0.5272, 0.8121], ["O", 0.098, 0.1372, 0.9958], ["O", 0.5206, 0.5664, 0.4422], ["O", 0.0978, 0.6493, 0.4214], ["O", 0.9243, 0.6194, 0.8254], ["O", 0.8812, 0.4899, 0.4412], ["O", 0.0503, 0.525, 0.7571], ["Ge", 0.1127, 0.0731, 0.4874], ["O", 0.9274, 0.0185, 0.5996], ["O", 0.2269, 0.204, 0.7833], ["O", 0.4839, 0.9348, 0.4479], ["Ge", 0.8261, 0.4001, 0.4812], ["Ge", 0.0698, 0.3996, 0.7254], ["O", 0.1899, 0.0606, 0.8687], ["Ge", 0.6061, 0.6633, 0.5671], ["O", 0.4056, 0.373, 0.99], ["Ge", 0.4738, 0.5519, 0.8645], ["O", 0.0098, 0.2474, 0.5936], ["O", 0.9014, 0.3666, 0.526], ["Ge", 0.8916, 0.9722, 0.7872], ["N", 0.6341, 0.5774, 0.8788], ["Ge", 0.1483, 0.3467, 0.4883], ["Ge", 0.2114, 0.7327, 0.8572], ["O", 0.261, 0.5317, 0.956], ["Ge", 0.6637, 0.2191, 0.9041], ["O", 0.3843, 0.0361, 0.5953], ["Ge", 0.0594, 0.5318, 0.812], ["O", 0.537, 0.8282, 0.7976], ["O", 0.8691, 0.8641, 0.4174], ["O", 0.7229, 0.7194, 0.4526], ["O", 0.2415, 0.8226, 0.9023], ["O", 0.0138, 0.2646, 0.7468], ["Ge", 0.5482, 0.7597, 0.7504], ["O", 0.1512, 0.7634, 0.7069], ["O", 0.2245, 0.9755, 0.9591], ["Ge", 0.6313, 0.6151, 0.4773], ["N", 0.1591, 0.0638, 0.5414], ["O", 0.9259, 0.1833, 0.6689], ["O", 0.8318, 0.6298, 0.6556], ["Ge", 0.0405, 0.0035, 0.8631], ["O", 0.7353, 0.9741, 0.9539], ["O", 0.499, 0.7259, 0.5996], ["Ge", 0.7336, 0.4553, 0.8589], ["N", 0.6341, 0.6587, 0.9713], ["O", 0.2075, 0.4081, 0.698], ["O", 0.0646, 0.3691, 0.8232], ["N", 0.1621, 0.3778, 0.5422], ["Ge", 0.2827, 0.9567, 0.6275], ["Ge", 0.1174, 0.5565, 0.9335], ["O", 0.0515, 0.8336, 0.8507], ["O", 0.927, 0.8615, 0.9779], ["Ge", 0.3172, 0.3166, 0.6728]]}, "definitions": "The barrier for holes is the channel's valence edge less the insulator's, and that for electrons is the insulator's conduction edge less the channel's. By our own rule, the glass's valence edge passes over one filled level for every 20 anions, which in oxides usually puts it 0.2 to 0.7 eV under the highest, and with nitrogen can put it further. Its conduction edge passes over up to as many empty levels that are spread over fewer than ten atoms.", "notes_on_the_results": {"why_null": "Most of this design's stacks have no gap, so charge can cross their interfaces and pin the line-up. The mean barriers are left null, as are those of each stack with no gap."}, "run_times": ["r²SCAN and HSE06 on the channel's crystal in our DFT code (8 atoms): 26 s on 16 vCPUs (Intel Xeon).", "melt, quench and vibrations of the glass with PET-MAD, 6 runs (116 atoms): 1,190 to 2,680 s each on 4 vCPUs (AMD EPYC, Intel Xeon).", "r²SCAN relaxation of the glass in our DFT code, 6 runs (116 atoms): 173 to 667 s each on 16 vCPUs (AMD EPYC).", "levels of the glass in our DFT code, once with HSE06 and twice with dielectric-dependent PBE0, 6 runs (116 atoms): 464 to 934 s each on 16 vCPUs (AMD EPYC).", "melt and quench of the insulator on the channel with PET-MAD, 10 runs (231 atoms): 1,134 to 1,580 s each on 16 vCPUs (AMD EPYC).", "r²SCAN relaxation of the stack in our DFT code, 10 runs (231 atoms): 159 to 638 s each on 16 vCPUs (AMD EPYC, Intel Xeon)."]}